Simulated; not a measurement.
{"formula": "Yb2Ni12P7", "space_group": "P-6", "property": "the elastic constants, and the bulk, shear and Young's moduli, in HSE06", "method": {"name": "small strains in HSE06, starting from the crystal as relaxed in HSE06", "program": "dft", "run_in": "HSE06", "as_run": ["There are no reliable elastic constants in HSE06. The different strains' stresses disagree too much to give reliable elastic constants."], "in_general": "The crystal is relaxed in HSE06, with D3 dispersion if its ground state is in HSE06+D3 or has layers, chains or molecules, and strained slightly along each independent direction, in its magnetic order. Each cell's atoms are relaxed on a coarse k-mesh, and r²SCAN's change of stress on a fine one corrects for that, except in magnetic, correlated or nearly gapless insulators. The moduli are Hill's means at 0 K. The DFT code relaxes the crystal and each strained cell's atoms, and gives the stresses. Our own scripts combine them and fit the constants."}, "caution": "Some of these results are doubtful; see the notes after them.", "values": {"bulk_modulus_in_HSE06_in_GPa": null, "shear_modulus_in_HSE06_in_GPa": null, "Young's_modulus_in_HSE06_in_GPa": null}, "structure": {"cell": {"a": 8.992, "c": 3.623}, "sites": [["Yb", "1a", 0, 0, 0], ["Yb", "1d", "1/3", "2/3", 0.5], ["Ni", "3j", 0.1006, 0.3901, 0], ["Ni", "3j", 0.3943, 0.2135, 0], ["Ni", "3k", 0.0466, 0.7626, 0.5], ["Ni", "3k", 0.5428, 0.117, 0.5], ["P", "1e", "2/3", "1/3", 0], ["P", "3j", 0.0737, 0.6257, 0], ["P", "3k", 0.2617, 0.0379, 0.5]], "relaxed_in": "HSE06", "starting_structure": "a calculated one from the Materials Project"}, "notes_on_the_results": {"notes": ["There are no reliable elastic constants in HSE06. The different strains' stresses disagree too much to give reliable elastic constants.", "A linear fit to the stresses all the same gives, in GPa, C₁₁ = 196, C₁₂ = 110, C₁₃ = 107, C₃₃ = 239, C₄₄ = 65.2 (atoms relaxed under strains of about 2%, x along a and y in the plane of a and b). Hill's mean of those gives a bulk modulus of 142 GPa and a shear modulus of 54.0 GPa. These numbers may be far off, and don't count as results."]}, "run_times": {"this_calculation": ["r²SCAN relaxation in a fixed cell for the elastic constants, with its SCF unconverged (21 atoms, 325 k-points, spin-polarised): 4.0 min on 16 vCPUs (AMD EPYC).", "r²SCAN relaxation in a fixed cell for the elastic constants, 10 runs (21 atoms, 325 k-points, spin-polarised, 6 steps): 5.7 to 50 min each on 16 vCPUs, summing to 3.8 h.", "HSE06 relaxation in a fixed cell for the elastic constants, 9 runs (21 atoms, 20 k-points, spin-polarised): from 28 min (5 steps) to 5.2 h (14 steps) on 16 vCPUs, summing to 10 h.", "r²SCAN single point for the elastic constants, 8 runs (21 atoms): from 37 s (20 k-points) to 6.5 min (20 k-points, spin-polarised) on 4 vCPUs (Intel Xeon), summing to 22 min.", "r²SCAN single point for the elastic constants, 12 runs (21 atoms): from 1.8 min (325 k-points) to 16 min (325 k-points, spin-polarised) on 16 vCPUs, summing to 87 min.", "r²SCAN single point for the elastic constants, with its SCF unconverged (21 atoms, 20 k-points, spin-polarised): 6.8 min on 4 vCPUs (Intel Xeon).", "r²SCAN single point for the elastic constants, with its SCF unconverged (21 atoms, 54 k-points, spin-polarised): 2.9 min on 16 vCPUs (AMD EPYC).", "HSE06 single point for the elastic constants, 5 runs (21 atoms, 54 k-points): from 85 s to 69 min (spin-polarised) on 32 vCPUs, summing to 1.8 h.", "Together these used 314 vCPU-hours."]}}